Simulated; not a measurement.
{"formula": "Co2VAl", "space_group": "Fm-3m", "property": "magnetocrystalline anisotropy and orbital moments", "method": {"name": "r²SCAN with spin–orbit coupling, by second variation with a local stand-in for r²SCAN's exchange–correlation kernel in the spins' response", "program": "dft", "known_error": "We haven't tested its orbital moments against measurements."}, "notes": ["Orbital moments are means over a site's atoms, within atomic spheres, in second variation, and positive where parallel to the atom's spin.", "The finest k-mesh has 729 points, with 39 empty bands and a smearing of 0.1 eV.", "The remaining notes are on the crystal's structure and ground state.", "r²SCAN can give a metal moments that are too large, or that the real one lacks, and can choose the wrong order."], "structure": {"cell": {"a": 5.72}, "sites": [["Co", "8c", 0.25, 0.25, 0.25], ["V", "4a", 0, 0, 0], ["Al", "4b", 0.5, 0.5, 0.5]], "relaxed_in": "r²SCAN", "starting_structure": "a calculated one from the Materials Project"}, "values": {"anisotropy_constant_MJ_per_m3": null, "spin_magnetisation_T": 0.5, "orbital_moments_μB": {"spins along a": {"Co": 0.022, "V": 0.01}}}, "measured": ["Measured: saturation moment per atom 0.412 μB (L2_1/B2, partial B2 disorder).", "Measured: saturation moment per atom 0.4875 μB."], "ground_state": {"method": "r²SCAN", "program": "dft", "energy_above_hull_meV_per_atom": 0, "magnetic_order": "ferromagnetic"}, "notes_on_the_results": {"notes": ["Spin–orbit coupling is added to the collinear state by second variation. In r²SCAN the spin moments within atomic spheres are Co 1.12, V 0.04, Al −0.03 μB.", "The crystal and its order are cubic, so to second order in the coupling no direction is favoured. The fourth-order constant that is left isn't calculated. In a metal it is usually some hundredths of a MJ/m³, but can be much more where an atom has a large orbital moment."]}, "run_times": {"this_property": ["r²SCAN single point with force-theorem magnetic anisotropy (4 atoms, 9×9×9 k-mesh, spin-polarised): 6 s on 4 vCPUs (AMD EPYC)."]}}